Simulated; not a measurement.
{"formula": "TiAuIn", "space_group": "F-43m", "property": "dielectric response", "method": {"name": "r²SCAN perturbation theory, at 0 K", "program": "dft"}, "notes": ["In our tests on crystals that have gaps under 1.5 eV and no Pb or Bi, the electronic permittivity was up to 40% off.", "The indices and the reflectance, at normal incidence, hold well below the gap and above the vibrations, and the polarisability is by Clausius and Mossotti's relation.", "The listed frequencies are harmonic, at Γ and transverse, with each degenerate set given once. Stability away from Γ wasn't calculated.", "The static permittivity is for a cell that keeps its shape, so it leaves out any part from a piezoelectric strain.", "The values leave out spin–orbit coupling.", "The remaining notes are on the crystal's structure and ground state.", "In an intermetallic compound, boride, carbide or silicide of a transition metal, the gap in r²SCAN can be too wide as well as too narrow."], "caution": "Some of these results are doubtful; see the notes after them.", "structure": {"cell": {"a": 6.29}, "sites": [["Ti", "4a", 0, 0, 0], ["Au", "4c", 0.25, 0.25, 0.25], ["In", "4b", 0.5, 0.5, 0.5]], "relaxed_in": "r²SCAN", "starting_structure": "a calculated one from the Alexandria database"}, "values": {"static_permittivity": 29.1, "electronic_permittivity": 24.7, "ionic_permittivity": 4.38, "refractive_index": 4.97, "principal_refractive_indices": [4.973, 4.973, 4.973], "birefringence": 0.0, "reflectance_below_the_gap": 0.442, "electronic_polarisability_Å3_per_formula_unit": 13.2, "static_permittivity_tensor": [[29.1, 0, 0], [0, 29.1, 0], [0, 0, 29.1]], "electronic_permittivity_tensor": [[24.7, 0, 0], [0, 24.7, 0], [0, 0, 24.7]], "born_charges_e": [{"site": "Ti", "mean": 2.6}, {"site": "Au", "mean": -3.41}, {"site": "In", "mean": 0.8}], "infrared_active_frequencies_cm-1": [165, 198], "permittivity_that_each_adds": [0.69, 3.69], "other_optical_frequencies_cm-1": [], "highest_polar_longitudinal_frequency_cm-1": 213}, "ground_state": {"method": "r²SCAN", "program": "dft", "energy_above_hull_meV_per_atom": 4, "magnetic_order": "none"}, "notes_on_the_results": {"notes": ["The k-mesh may be coarse for the vibrations. It wasn't refined further, since a small error in their forces would change the static permittivity by under 4%.", "The least direct gap is only 0.96 eV in r²SCAN, whose gaps are usually too narrow, so the electronic permittivity and the figures that grow with it may be too large. In our tests r²SCAN's ε∞ was 7% above measurement in GaAs, but 29% in Cu₂O, whose band edge has d states.", "Of the 4.38 that the ions add to the mean permittivity, 3.69 comes from the vibration at 198 cm⁻¹ (kinetic energy 85% Ti and 13% Au) and 0.69 from that at 165 cm⁻¹ (67% In and 32% Au). The polar vibrations' mean frequency, weighted by what each adds and taken over inverse squares, is 191 cm⁻¹.", "The lowest optical vibration's kinetic energy is 67% In and 32% Au, and the highest one's 85% Ti and 13% Au.", "The remaining notes are on the crystal's structure and ground state.", "Learned potentials relaxed some other structures of this formula and put them higher, and DFT didn't calculate them, so one may still be lower."], "on_the_method": {"known_error": "In our tests against measurements, in r²SCAN, electronic permittivities over 5, in transition metals' compounds, were typically 16% too high (12 crystals), and static ones from 20 to 40 were 16% off (20, mostly measured at room temperature)."}}, "run_times": {"this_property": ["r²SCAN DFPT Γ-point phonons, permittivity and Born charges with their ground state (3 atoms, 7×7×7 k-mesh, further k-points of its own for the field's response): 21 s on 4 vCPUs (Intel Xeon)."]}}